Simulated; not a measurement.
{"step": "CH3C(O)2CHC(CH)O* + O* → CH3C(O)2CHC(C)O* + OH*", "face": "Ir(100)", "about": "Part of a network of reactions for the thermal atomic layer deposition of Ir on itself. The slab was cut from the crystal at rev-vdW-DF2's lattice (a = 3.859 Å), and is 7.7 Å thick, with its lowest 60% of atoms held. In rev-vdW-DF2 its surface energy is 22% above that of the lowest face that was tried, (111). In rev-vdW-DF2's tests of this slab with Cl, CO and an adatom, a finer k-mesh than the energies' moved an energy of adsorption by up to 0.009 eV (0.5%), a wider cell (where the site was the same) by 0.02 eV (0.9%), and more held layers by 0.06 eV (3.3%), where the percentages are of those energies' mean size. This face is as it was cut. A real clean Ir(100) takes on a denser, nearly hexagonal top layer, which many adsorbates undo, and which wasn't calculated.", "method": "Plane-wave PAW DFT in our DFT code. rev-vdW-DF2 made the structures and vibrations, from starts that learned potentials proposed, and r²SCAN+rVV10, optB88-vdW and RPBE are single points on those structures. optB88-vdW is close kin to rev-vdW-DF2, so their agreement shows little, and RPBE has no dispersion, so it binds large fragments too weakly. A star marks what is adsorbed. Each fragment is alone in its cell on a clean face, where a film that grows is crowded and rough. Energies are electronic, with no zero-point energy unless they say so. The slab is Ir80, with its lowest 48 atoms held, in a cell of 1.19 nm² by 25 Å, with a dipole correction. Its k-mesh is 2×2 shifted for structures and 3×3 shifted for energies, which are extrapolated from a Gaussian smearing of 0.2 eV. Each energy had a search for lower electronic states. rev-vdW-DF2's also tested for a magnet, and the other methods have spin only where it found one. Wavenumbers are with the slab held still, so by the reduced mass the stretch of a bond to one of its atoms is too low, by up to about half where that atom is much the lighter. Reactants and products are each at their lowest found, and apart, from runs that aren't among those timed here. Atoms count as bonded within 1.22 times the sum of their covalent radii plus 0.1 Å, and hollows of different stacking aren't told apart.", "search": "The learned potential PET-MAD began 18 scans and 40 guesses with the bonds half made, and refined the lowest, which it also tried at 24 other places. Another learned potential climbed from 32 copies of the lowest tops. DFT tried 2 of the lowest paths, and a lower one may exist. Moves between sites and conformers are taken to be faster than the step. One calculator jumped between all these structures, which is the likely cause of any warning on its trajectory's energy.", "known_errors": ["Against 15 barriers of small molecules on Ru, Rh, Ir and NiAl, derived from measurements (three are those of functionals that match molecular beams, one of them RPBE), the mean absolute error was 0.41 eV (46% of the mean size) in rev-vdW-DF2, 0.50 (55%) in r²SCAN+rVV10, 0.35 (39%) in optB88-vdW and 0.16 (18%) in RPBE. On average rev-vdW-DF2 put the 7 from the gas 0.56 eV (77%) too low, the 5 splittings on the surface 0.29 eV (31%) too low and the 3 recombinations 0.28 eV (22%) too high. In rev-vdW-DF2, 29 differences between them of over 0.2 eV (0.87 on average) were 58% off, and 86% had the right sign. So rev-vdW-DF2 missed our pass mark (0.2 eV and 25%, with differences under 50% off and 85% right in sign). RPBE met it. Trends between faces are barely tested. No measured case had a halogen, a precursor or a large ligand, or was on Mo or a silicide.", "A random 162 steps were searched again on PET-MAD alone, about three times as hard and from another seed. In rev-vdW-DF2 its top was over 0.1 eV lower (about 14% of a typical barrier) in 24, and that much higher in 11. Only 10 of the lower ones were converged saddles that lead to the products, and those were at most 0.5 eV lower.", "As a test of the program alone, VASP made r²SCAN+rVV10 single points on the same structures for 1099 steps of smaller fragments without spin. Its barriers differed from our DFT code's by a mean 0.004 eV (0.6% of their mean size), and by at most 0.03."], "outcome": "The top is a saddle that was converged on DFT's forces, with a negative curvature along its mode. DFT relaxations from its two sides gave the structures before and after it. Those could stop at 0.05 eV/Å, so either may be a shelf and no true minimum.", "top_above_the_reactants_eV": {"rev-vdW-DF2": 1.0, "r²SCAN+rVV10": 1.05, "optB88-vdW": 1.06, "RPBE": 1.1, "range": "0.10 eV, 10% of their mean size (0.06 eV without RPBE)"}, "reaction_energy_eV": {"rev-vdW-DF2": -0.01, "r²SCAN+rVV10": -0.01, "optB88-vdW": 0.04, "RPBE": -0.24, "range": "0.28 eV, of values near zero (0.05 eV without RPBE)", "signs": "differ, but only by RPBE's"}, "rates": {"about": "By transition-state theory, at kT/h over the highest in free energy of the top and the two sides, with no tunnelling, diffusion or count of equivalent paths. Where two fragments meet, a constant is per site, and is to be multiplied by both coverages. The adsorbate's atoms vibrate harmonically on a rigid slab, with imaginary modes and those under 50 cm⁻¹ raised to that, which understates the entropy of what is loosely bound.", "°C": [200, 300, 400], "forward": {"rev-vdW-DF2_zero_point_change_to_the_top_eV": -0.13, "rev-vdW-DF2_prefactor_over_the_top_at_300_°C_per_s": "5.6e+12", "log10_rate_constant_per_s": {"rev-vdW-DF2": [3.5, 5.1, 6.3], "r²SCAN+rVV10": [2.9, 4.7, 5.9], "optB88-vdW": [2.9, 4.6, 5.9], "RPBE": [2.4, 4.3, 5.6], "range": [1.1, 0.8, 0.7], "range_without_RPBE": [0.6, 0.5, 0.4]}}, "backward": {"rev-vdW-DF2_zero_point_change_to_the_top_eV": -0.13, "rev-vdW-DF2_prefactor_over_the_top_at_300_°C_per_s": "8.0e+11", "log10_rate_constant_per_s": {"rev-vdW-DF2": [2.5, 4.1, 5.3], "r²SCAN+rVV10": [1.9, 3.7, 4.9], "optB88-vdW": [2.5, 4.1, 5.3], "RPBE": [-0.9, 1.3, 2.9], "range": [3.4, 2.8, 2.4], "range_without_RPBE": [0.6, 0.4, 0.4]}}}, "in_rev-vdW-DF2": {"apart": {"CH3C(O)2CHC(CH)O*": "C to 2 Ir; C to 1 Ir (×2); O to 1 Ir (×2); O to 2 Ir", "O*": "O to 2 Ir", "CH3C(O)2CHC(C)O*": "C to 4 Ir; C to 1 Ir; O to 2 Ir; O to 1 Ir", "OH*": "O to 2 Ir"}, "along_the_path": {"before": {"eV_against_the_top_on_the_structures_mesh": -1.02, "parting_C1–H2_Å": 1.1, "forming_H2–O14_Å": 2.64, "bonded": "C to 2 Ir; C to 1 Ir (×2); O to 1 Ir (×2); O to 2 Ir (×2)"}, "top": {"eV_against_the_top_on_the_structures_mesh": 0.0, "parting_C1–H2_Å": 1.4, "forming_H2–O14_Å": 1.27, "bonded": "C to 2 Ir; O to 1 Ir (×2); C to 1 Ir; O to 2 Ir (×2)"}, "after": {"eV_against_the_top_on_the_structures_mesh": -0.86, "parting_C1–H2_Å": 2.68, "forming_H2–O14_Å": 0.98, "bonded": "C to 2 Ir; C to 1 Ir (×2); O to 1 Ir (×2); O to 2 Ir (×2)"}}, "at_the_top": {"bonds_to_the_slab_Å": {"C1–Ir(s)": [2.0, 2.05], "O4–Ir(s)": [2.1], "C5–Ir(s)": [2.14], "O12–Ir(s)": [2.09, 2.11], "O13–Ir(s)": [1.99], "O14–Ir(s)": [2.02, 2.04]}, "own_bonds_Å": {"C1–H2": 1.4, "C1–C3": 1.48, "C3–O4": 1.31, "C3–C5": 1.48, "C5–C7": 1.54, "C7–C8": 1.52, "C7–O12": 1.48, "C7–O13": 1.39}, "bader_charge_e": -2.01, "bader_charges_e": {"C1": -0.44, "C3": 0.68, "O4": -1.01, "C5": -0.12, "C7": 0.92, "C8": 0.04, "O12": -0.88, "O13": -0.94, "O14": -0.85}, "work_function_eV": {"clean": 5.81, "with_it": 5.42}, "d_band_centre_of_the_bonded_atoms_when_clean_eV": -2.02, "largest_move_of_a_slab_atom_Å": 0.11, "wavenumbers_cm-1": "1570i 145 160 177 213 224 257 318 334 349 363 379 420 445 492 506 518 555 587 615 647 656 674 826 888 915 926 1035 1093 1120 1126 1153 1165 1276 1317 1348 1422 1429 2958 3005 3039 3043", "structure_Å": "C1 0.00 0.00 1.48; H2 1.36 0.05 1.81; C3 -1.38 0.18 1.97; O4 -2.14 -0.88 2.10; C5 -2.04 1.50 2.08; H6 -2.98 1.44 2.65; C7 -1.31 2.82 2.37; C8 -0.90 2.98 3.83; H9 -0.25 2.15 4.13; H10 -0.37 3.93 3.96; H11 -1.80 2.98 4.47; O12 -0.05 2.87 1.60; O13 -2.12 3.89 2.02; O14 2.59 0.06 1.51; Ir(s) 0.18 1.46 0.04; Ir(s) 0.17 -1.37 0.02; Ir(s) -2.58 -1.33 0.10; Ir(s) -2.57 1.44 0.01; Ir(s) 0.23 4.24 0.05; Ir(s) -2.56 4.17 0.09; Ir(s) 2.92 1.47 0.08; Ir(s) 2.90 -1.35 0.09"}}, "run_times": ["a search for a fragment's poses with the learned potential PET-MAD (93 atoms): 936 s on 16 vCPUs (Intel Xeon).", "a search for a step's saddles with the learned potential PET-MAD (94 atoms): 2,529 s on 16 vCPUs (Intel Xeon).", "rev-vdW-DF2 search for a saddle and its ends in our DFT code, with the learned potential PET-MAD choosing the steps (94 atoms): 1,062 s on 16 vCPUs (Intel Xeon).", "rev-vdW-DF2 relaxation of a slab in our DFT code (80 atoms): 58 s on 16 vCPUs (Intel Xeon).", "rev-vdW-DF2 single point on a slab in our DFT code, with a search for lower electronic states, 3 runs (80 to 94 atoms): 29 to 641 s each on 16 vCPUs (AMD EPYC, Intel Xeon).", "r²SCAN+rVV10 single point on a slab in our DFT code, with a search for lower electronic states, 2 runs (80 to 94 atoms): 193 to 247 s each on 16 vCPUs (AMD EPYC).", "optB88-vdW single point on a slab in our DFT code, with a search for lower electronic states, 2 runs (80 to 94 atoms): 49 to 75 s each on 16 vCPUs (AMD EPYC).", "RPBE single point on a slab in our DFT code, with a search for lower electronic states, 2 runs (80 to 94 atoms): 56 to 63 s each on 16 vCPUs (AMD EPYC).", "searches for saddles and their ends with a learned potential, and not DFT (94 atoms): 15 s on one shared H100.", "rev-vdW-DF2 force constants of an adsorbate by finite differences in our DFT code, 3 runs (94 atoms): 676 to 1,280 s each on 16 vCPUs (AMD EPYC, Intel Xeon)."]}